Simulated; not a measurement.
{"formula": "Cs2RbYBr6", "space_group": "P2_1/c", "property": "Bader charges", "method": {"name": "r²SCAN+rVV10, with Bader's analysis of the density", "program": "our DFT code", "known_error": "In our tests on over 100 crystals, our DFT code's and VASP's mean charges of an element differed by 0.01 e in the median, and by about 0.3 e at most, in perchlorates, where our DFT code's match a calculation with all the electrons."}, "notes": ["A Bader charge is not an oxidation state: in a salt it's usually smaller, and in an alloy it also counts how the atoms share the space.", "Our own script averages the atoms' charges, and gives any maximum of the density on a bond between two like atoms of a non-metal or metalloid to those atoms.", "The remaining notes are on the crystal's structure and ground state.", "The gap of a halide in r²SCAN+rVV10 is typically 25 to 35% too narrow, by our tests."], "values": {"mean_charges_e": {"Cs": 0.86, "Rb": 0.84, "Y": 2.1, "Br": -0.78}, "mean_basin_volumes_Å3": {"Cs": 40.7, "Rb": 27.9, "Y": 14.6, "Br": 44.5}}, "structure": {"cell": {"a": 7.902, "b": 8.659, "c": 14.13, "beta": 123.43}, "sites": [["Cs", "4e", 0.2226, 0.0772, 0.7527], ["Rb", "2a", 0, 0, 0], ["Y", "2d", 0.5, 0, 0.5], ["Br", "4e", 0.1654, 0.1679, 0.4611], ["Br", "4e", 0.2909, 0.7209, 0.4562], ["Br", "4e", 0.355, 0.0201, 0.2708]], "relaxed_in": "r²SCAN+rVV10", "starting_structure": "a calculated one from the Alexandria database"}, "ground_state": {"method": "r²SCAN+rVV10", "program": "our DFT code", "energy_above_hull_meV_per_atom": 24, "magnetic_order": "none"}, "notes_on_the_results": {"notes": ["The basins leave out 3% of the cell, where the density is under 0.001 electrons per bohr³."]}, "run_times": {"this_property": ["Our DFT code, r²SCAN+rVV10 single point with Bader charges (20 atoms, 60 k-points): 29 s on 16 vCPUs (Intel Xeon)."]}}